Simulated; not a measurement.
{"formula": "SrCuInS3", "space_group": "P2_1/m", "property": "point defect", "of": {"defect": "F on S's site", "site": ["S", "2e", 0.56, 0.25, 0.8422]}, "method": {"name": "HSE06 supercell at one k-point, with the atoms held where r²SCAN left them after a search in PBEsol, and corrected for its size", "program": "VASP 6.6.1, with our DFT code for the band gap and the permittivities, and pydefect 0.10.1 for the correction"}, "notes": ["VASP then ran HSE06 on six of the defect's structures and on the perfect cell, with the atoms held. Those are the states that were stable in r²SCAN or might become so, and the hybrid hasn't tested any other charge. The valence-band top is the perfect cell's highest level, moved by r²SCAN's step from its k-point to the true top, and the gap of 1.7 eV is HSE06's by our DFT code.", "Only the nearest neighbours are listed, so longer bonds may be left out.", "The remaining notes are on the crystal's structure and ground state.", "r²SCAN puts Cu's and Ag's filled d levels too high, so such a compound's gap is typically 0.6 to 1.1 eV too narrow, and can close."], "caution": "Some of these results are doubtful; see the notes after them.", "values": {"host_band_gap_eV": 1.67, "stable_charges": null, "transition_levels": [{"charges": "+1/-1", "above_valence_band_eV": null, "below_conduction_band_eV": null}, {"charges": "-1/-3", "above_valence_band_eV": null, "below_conduction_band_eV": null}]}, "structure": {"cell": {"a": 8.117, "b": 3.914, "c": 8.478, "beta": 104.28}, "sites": [["Sr", "2e", 0.1881, 0.25, 0.2435], ["Cu", "2e", 0.0696, 0.25, 0.5795], ["In", "2e", 0.667, 0.25, 0.1561], ["S", "2e", 0.1117, 0.25, 0.8631], ["S", "2e", 0.56, 0.25, 0.8422], ["S", "2e", 0.7754, 0.25, 0.4702]], "relaxed_in": "r²SCAN", "starting_structure": "a calculated one from the Open Quantum Materials Database"}, "ground_state": {"method": "r²SCAN", "program": "our DFT code", "energy_above_hull_meV_per_atom": 48, "magnetic_order": "none"}, "notes_on_the_results": {"notes": ["Charges from +1 to −3 were calculated, in a supercell of 48 atoms whose images lie 10.2 Å apart. There, at one mean-value k-point, away from Γ, VASP relaxed 22 defect structures with PBEsol, and then, with r²SCAN, the best at each charge that the defect held. A relaxation stops, often at its first step in the second functional, once it is predicted to gain under 4 meV more in the first or 8 meV in the second, and that gain is counted. One that runs out of steps may have up to 50 meV left. The size correction (after Kumagai and Oba) uses a static permittivity of 12 to 21 by axis. Of three sites it is on the one that is lowest at a charge of +1, by 0.14 and 0.81 eV in PBEsol. Its other charges were started only there, and on another site its levels may differ.", "As the Fermi level rises through the gap, the defect's charge seems to go from +1 to −1, then −3. (+1/−1) isn't settled: at a charge of 0, the study in r²SCAN, with self-interaction taken out, traps its electron, and the hybrid binds it less than that study does, and by under 0.6 eV if at all, on a structure from that study. Whatever that state's energy, the charges +1 and −1 cross 1.43 eV above the valence-band top and 0.24 eV below the conduction-band bottom, so the donor level is at least that deep. The charge of −1 may not be stable at all, since the state at a charge of 0 may lie lower. (−1/−3) isn't settled, and came out 1.58 eV above the valence-band top and 0.08 eV below the conduction-band bottom. It takes more than one electron at once, but there the charge −2 lies 0.02 eV higher, so near that a negative U isn't shown.", "Counting from the valence-band top, the study from r²SCAN's energies, in the same gap, has (+1/0) at 1.16 eV; (0/−1) unsettled at 1.61 eV; (−1/−3) at 1.65 eV. That study's energy at a charge of 0 isn't plain r²SCAN's, whose self-interaction tends to spread a carrier. The trapped electron's energy is taken from its orbital, as calculated in the same structure without that carrier. Not all of that study's levels are settled.", "At a charge of +1, it has 1 In at 2.38 Å and 2 Sr at 2.50 Å, where S had 3 In at 2.59 to 2.69 Å and 2 Sr at 3.05 Å (of which 2 In are now 3.47 Å away), and lies 0.7 Å off the site. At a charge of −1, it has 2 Sr at 2.31 to 2.35 Å and 1 In at 2.62 Å, where S had 3 In at 2.59 to 2.69 Å and 2 Sr at 3.05 Å (of which 2 In are now 3.33 to 3.71 Å away), and lies 1.1 Å off the site. At a charge of −3, it has 2 Sr at 2.29 Å, where S had 3 In at 2.59 to 2.69 Å and 2 Sr at 3.05 Å (of which 3 In are now 3.11 to 3.20 Å away), and lies 1.2 Å off the site.", "With self-interaction taken out, the study in r²SCAN traps an electron 0.50 eV from the conduction-band bottom, at a charge of 0. Methods can differ by half an eV or more on such a carrier, even on one structure.", "That near the conduction-band bottom, and at so high a charge, (−1/−3) may not lie in the gap at all, given the error of the correction for the cell's size.", "These further numbers aren't settled. A state at a charge of 0 isn't counted, since a carrier is bound less than in r²SCAN with its self-interaction taken out. If it is counted, then by HSE06's own states, at +1, 0, −1, −2 and −3, the metastable (+1/0) lies 0.15 eV below the conduction-band bottom."], "on_the_method": {"known_error": "Twenty donors' levels were 0.13 eV from measured ones on average, but the eight deeper than 0.1 eV were 0.3 off and the worst 1.2."}}, "run_times": {"this_property": ["Our DFT code, r²SCAN single point (12 atoms, 36 k-points): 11 s on 4 vCPUs (Intel Xeon).", "Our DFT code, HSE06 single point with band energies (12 atoms, 70 k-points, bands at 1 k-point): 97 s on 16 vCPUs (AMD EPYC).", "Our DFT code, r²SCAN single point with band energies (12 atoms, 72 k-points, bands at 4 k-points): 20 s on 4 vCPUs (Intel Xeon).", "Our DFT code, r²SCAN DFPT Γ-point phonons, permittivity and Born charges with their ground state (12 atoms, 80 k-points, further k-points of its own for the field's response): 91 s on 16 vCPUs (Intel Xeon).", "pydefect, finite-size charge corrections, 32 runs: 2 to 4 s each on 4 vCPUs (Intel Xeon), summing to 69 s.", "Its runs, timed or not, include those on the perfect crystal, and the semilocal search for the defect's structures."]}}